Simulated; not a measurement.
{"title": "Selective deposition: the packing of a layer of HexSH [hexanethiol] on bare TiN(100)", "series": [{"series": "Selective deposition: a layer of HexSH [hexanethiol] on each surface", "what_changes": "the surface"}, {"series": "Selective deposition: a layer of each inhibitor on bare TiN(100)", "what_changes": "the inhibitor"}], "layer": "a layer of C₆H₁₃S from HexSH, held by S–Ti bonds", "equation": "HexSH → C₆H₁₃S* + ½ H₂", "notation": "A star marks what is bound to the surface.", "method": {"slab": "The slab was cut from the bulk crystal, with 4 atomic layers. The lowest 2 are held at the bulk's places. Its pattern was then repeated in a wider cell. For this record DFT relaxed all but the 80 held atoms of the slab's 160 (Ti₈₀N₈₀), in a periodic cell of 13.36 by 13.36 Å at 90° (1.78 nm²) that is 30 Å high.", "dft": "Plane-wave PAW DFT, with a cutoff of 510 eV (around which the plane waves fade out), a 2×2 mesh of k-points shifted from Γ by 0.5 and 0.5 of a step, Gaussian smearing of 0.2 eV and a dipole correction. Each gas is one molecule in a box, at the same cutoff. Structures were converged on r²SCAN+rVV10's own forces, nearly always to 0.04 eV/Å, and to 0.1 unless a doubt says otherwise, by our optimiser, in which a learned potential only chooses the next point. Each energy is then a single point with a search for lower electronic states, magnetic ones included. The values in optB88-vdW, rev-vdW-DF2 and RPBE are such single points on r²SCAN+rVV10's structures, and not those methods' own minima or saddles. RPBE has no dispersion term, so can put a state that dispersion binds, as it does a large adsorbed molecule, far too high.", "form": "Its form is the product of a first reaction on the clean face: scission of its S–H bond on the face's metal atoms. Our rule on r²SCAN+rVV10's rates picked it as the likeliest to last, of the forms that were calculated. The hydrogen that it leaves on the face is taken to go as H₂, with no barrier calculated. The fragment may well go on to lose more, which this layer leaves out.", "search": "Molecules were added one at a time, from 1077 starts in all, which the potential PET-MAD (PET-MAD-S 1.6, learned from r²SCAN without spin), with D3(BJ) added, relaxed and ranked. The molecules could change their sites, and evenly spaced starts were tried too. The best were also annealed from 450 K with a second learned potential. At each listed coverage DFT took a few steps from the best few of each search, and relaxed the lowest. A lower packing may exist.", "lower_forms": "In r²SCAN+rVV10, a start from the packing of an inhibitor with other tails found the cell with 6 molecules 0.17 eV lower, the cell with 8 molecules 0.26 eV lower and the cell with 9 molecules 0.10 eV lower. DFT relaxed each such form, in which molecules or protons have moved, and perhaps some of the face's own atoms and bonds. The energies below are the lowest forms', but the structures, their other properties and the run times are the first search's."}, "known_errors": ["This method's transition states missed our check against measurements: r²SCAN+rVV10 put 18 of 19, mostly of small molecules on silicon and metals, lower against the gas than experiments do, and was off by 0.38 eV on average (76% of their mean size, or 3.7 decades in a rate at 250 °C), and rev-vdW-DF2 by 0.30 eV (59%). A second check judged r²SCAN+rVV10's mean errors by pass marks that we fixed beforehand. Its measurements are mostly of small molecules, and its desorptions mostly of weakly bound ones, near 200 K. The 55 free-energy barriers to desorption from metals were 22% off, mostly too high, which passes, but is no better than guessing one value for all (rev-vdW-DF2 was 30% off, mostly too low, and misses). Without Au and Ag r²SCAN+rVV10's error is 32%, which would miss. The 31 on bare oxides and graphite were 18% off, which passes (rev-vdW-DF2 was 29% off, and misses). The 20 prefactors of desorption were 1.5 decades off, mostly too high, which only just passes, but is no better than guessing one value for all. The 16 free-energy barriers to a first reaction on metals were 26% off, mostly too low, which misses (rev-vdW-DF2 was 26% off, mostly too low, and misses). The 14 free-energy barriers to a layer's decomposition on metals were 51% off, mostly too high, which misses, and is no better than guessing one value for all (rev-vdW-DF2 was 50% off, and misses). The worst was four times too high, in a perfect layer that left its fragments no free site, and 3 more layers gave no value. The 10 chances that a precursor reacts at a collision were 4.2 decades off, too high in 8, which misses, and is no better than guessing one value for all (rev-vdW-DF2 was 4.0 decades off, too high in 8, and misses). About half of those references are our estimates from the dose that saturates a face, whereas the calculation is for its best site. The 12 chances that H₂ or CH₄ reacts at a collision with a metal were 1.6 decades off, too high in 12, which passes (rev-vdW-DF2 was 1.0 decades off, too high in 10, and passes). The 43 full layers' densities were 27% off, which misses. On metals the outcome was right for 42 of 43 molecules that react on heating, and 18 of 27 that leave whole, which misses. Another 5 of its slowest cases hadn't ended. No rate was checked for a precursor of Mo, Ru or Hf, on a native oxide, or for any precursor on a layer.", "Of 30 random early layers that were searched again, twice as hard and from another seed, 28 (nine on conductors) were compared in r²SCAN+rVV10, as the other two had since been given another form. The full layer's count changed in 10 (36%), by one molecule in seven and by two in three, so its density is rough. At the same coverage the mean energy of adding moved by 0.05 eV on average (4% of its mean size), either way. The first molecule's moved by over 0.1 eV in five, and by 0.69 eV (32%) at most.", "Every molecule takes one form, that of the first on the clean face, and counts only if it lies about as close to the face as that. Later reactions, such as further bonds to the face or cross-links, are left out, as are the barriers to adding each molecule. The cell holds a whole number of molecules, so the density comes in steps of 0.56 per nm². A real layer has disorder and gaps that so small a cell can't show.", "Energies are electronic ones, extrapolated to no smearing, with no zero-point, thermal or entropy terms and no spin–orbit coupling. They hold for this slab and coverage, and the slab's size wasn't varied for this case.", "These are calculated steps on ideal slabs, and no forecast of whether or where a film grows, even where the methods agree. A rule that we built on such steps called 22 of 50 published cases of selective deposition rightly (44%), where always saying “no selectivity” gets 25."], "doubts": ["Some of these results are doubtful; see the notes after them."], "coverages": {"about": "An energy of adding is the equation's, for each molecule that was added since the row before, and is negative where that is favourable. Heights are those of each molecule's top atom above the clean face's four highest heavy atoms. The hidden share and the widest opening (a circle's diameter) are of the molecules' van der Waals spheres, seen from straight above. The spacing is the mean distance to the nearest molecule's foot. Charges are Bader's, for each molecule's largest fragment. All but the energies are r²SCAN+rVV10's.", "in_order": [{"molecules": 0, "per_nm2": 0.0, "dipole_e_Å": -0.25, "work_function_eV": 2.81}, {"molecules": 1, "per_nm2": 0.6, "energy_of_adding_eV": {"r²SCAN+rVV10": -1.79, "rev-vdW-DF2": -1.51, "optB88-vdW": -1.72, "RPBE": -0.11}, "bonds_to_the_face": {"S–Ti": {"for_each_molecule": 2.0, "mean_Å": 2.67}}, "heights_Å": [4.4], "spacing_Å": 13.4, "hidden_share": 0.25, "widest_opening_Å": 8.9, "charge_e": -0.66, "dipole_e_Å": -0.4, "work_function_eV": 2.95}, {"molecules": 2, "per_nm2": 1.1, "bonds_to_the_face": {"S–Ti": {"for_each_molecule": 1.0, "mean_Å": 2.42}}, "heights_Å": [4.4, 4.4], "spacing_Å": 6.7, "hidden_share": 0.51, "widest_opening_Å": 5.8, "charge_e": -0.64, "dipole_e_Å": -0.67, "work_function_eV": 3.21}, {"molecules": 3, "per_nm2": 1.7, "bonds_to_the_face": {"S–Ti": {"for_each_molecule": 1.0, "mean_Å": 2.41}}, "heights_Å": [4.4, 4.4, 4.5], "spacing_Å": 4.9, "hidden_share": 0.76, "widest_opening_Å": 2.9, "charge_e": -0.61, "dipole_e_Å": -0.76, "work_function_eV": 3.29}, {"molecules": 4, "per_nm2": 2.2, "bonds_to_the_face": {"S–Ti": {"for_each_molecule": 2.0, "mean_Å": 2.64}}, "heights_Å": [4.9, 4.9, 5.5, 5.7], "spacing_Å": 6.6, "hidden_share": 0.95, "widest_opening_Å": 0.8, "charge_e": -0.6, "dipole_e_Å": -0.72, "work_function_eV": 3.26}, {"molecules": 6, "per_nm2": 3.4, "bonds_to_the_face": {"S–Ti": {"for_each_molecule": 2.0, "mean_Å": 2.63}}, "heights_Å": [6.7, 7.2, 7.3, 7.3, 7.4, 8.1], "spacing_Å": 4.3, "hidden_share": 0.99, "widest_opening_Å": 0.4, "charge_e": -0.55, "dipole_e_Å": -1.19, "work_function_eV": 3.75}, {"molecules": 7, "per_nm2": 3.9, "bonds_to_the_face": {"S–Ti": {"for_each_molecule": 2.0, "mean_Å": 2.62}}, "heights_Å": [7.3, 7.4, 7.4, 7.8, 8.8, 9.2, 9.2], "spacing_Å": 4.3, "hidden_share": 0.99, "widest_opening_Å": 0.6, "charge_e": -0.54, "dipole_e_Å": -1.19, "work_function_eV": 3.75}, {"molecules": 8, "per_nm2": 4.5, "bonds_to_the_face": {"S–Ti": {"for_each_molecule": 2.0, "mean_Å": 2.58}}, "heights_Å": [8.4, 8.4, 8.4, 8.4, 9.3, 9.3, 9.3, 9.3], "spacing_Å": 3.5, "hidden_share": 1.0, "widest_opening_Å": 0.0, "charge_e": -0.52, "dipole_e_Å": -1.0, "work_function_eV": 3.56}, {"molecules": 9, "per_nm2": 5.0, "bonds_to_the_face": {"S–Ti": {"for_each_molecule": 2.0, "mean_Å": 2.61}}, "heights_Å": [9.6, 9.6, 9.6, 9.6, 9.7, 9.8, 9.8, 9.9, 9.9], "spacing_Å": 4.2, "hidden_share": 0.98, "widest_opening_Å": 1.3, "charge_e": -0.52, "dipole_e_Å": -1.15, "work_function_eV": 3.74}, {"molecules": 10, "per_nm2": 5.6, "is": "the full layer", "bonds_to_the_face": {"S–Ti": {"for_each_molecule": 2.0, "mean_Å": 2.61}}, "heights_Å": [9.9, 9.9, 9.9, 9.9, 9.9, 9.9, 9.9, 9.9, 9.9, 9.9], "spacing_Å": 4.2, "hidden_share": 1.0, "widest_opening_Å": 0.0, "charge_e": -0.52, "dipole_e_Å": -1.14, "work_function_eV": 3.75}, {"molecules": 11, "per_nm2": 6.2, "is": "one more than the full layer", "bonds_to_the_face": {"S–Ti": {"for_each_molecule": 1.5, "mean_Å": 2.55}}, "heights_Å": [10.4, 10.5, 10.6, 10.7, 10.7, 10.7, 10.7, 10.9, 10.9, 11.0, 11.0], "spacing_Å": 3.7, "hidden_share": 1.0, "widest_opening_Å": 0.0, "charge_e": -0.49, "dipole_e_Å": -1.16, "work_function_eV": 3.69}]}, "full_layer": {"criterion": "By our own criterion the layer is full once further molecules would each gain over 0.9 eV less than the first, on average. That is, roughly and within bounds of our own, how much more weakly a molecule could bind and still be taken up and stay at 200 °C.", "molecules": 10, "per_nm2": 5.6, "count_by_each_method_among_the_listed_coverages": {"r²SCAN+rVV10": 10, "rev-vdW-DF2": 10, "optB88-vdW": 10, "RPBE": 9}}, "values": [{"quantity": "the energy of adding the first molecule", "eV": {"r²SCAN+rVV10": -1.79, "rev-vdW-DF2": -1.51, "optB88-vdW": -1.72, "RPBE": -0.11}, "agreement": "The slab's 3 methods with dispersion agree on the sign, and span 0.28 eV, or 16% of r²SCAN+rVV10's value. RPBE, without dispersion, has the same sign as r²SCAN+rVV10."}, {"quantity": "the mean energy of adding a molecule, up to the full layer", "eV": {"r²SCAN+rVV10": -1.67, "rev-vdW-DF2": -1.49, "optB88-vdW": -1.77, "RPBE": 0.16}, "agreement": "The slab's 3 methods with dispersion agree on the sign, and span 0.28 eV, or 17% of r²SCAN+rVV10's value. RPBE, without dispersion, has the opposite sign to r²SCAN+rVV10."}], "notes": ["On a 3×3 mesh of k-points, r²SCAN+rVV10 moves the first molecule's energy by -0.05 eV (3%).", "On a 3×3 mesh of k-points, r²SCAN+rVV10 moves the full layer's mean energy by -0.02 eV (1%).", "optB88-vdW's values are less sure, since the program warned of the cell with 11 molecules (density in vacuum).", "rev-vdW-DF2's values are less sure, since the program warned of the cell with 11 molecules (density in vacuum).", "RPBE's values are less sure, since the program warned of the cell with 11 molecules (density in vacuum)."], "structure": {"about": "The full layer as r²SCAN+rVV10 relaxed it, in Å, without the hydrogens on carbon. The vacuum lies along +z.", "cell_in_the_plane": [[13.36, 0.0], [0.0, 13.36]], "molecules": ["C 4.30 12.91 21.57; C 4.40 12.04 20.32; C 5.24 12.65 19.21; C 5.34 11.76 17.97; C 6.22 12.36 16.88; C 6.38 11.44 15.68; S 7.60 12.10 14.51", "C 1.63 4.90 21.56; C 1.73 4.02 20.32; C 2.57 4.63 19.21; C 2.67 3.75 17.97; C 3.55 4.34 16.88; C 3.70 3.42 15.68; S 4.93 4.09 14.51", "C 2.97 8.91 21.56; C 3.06 8.03 20.32; C 3.90 8.64 19.21; C 4.00 7.75 17.97; C 4.88 8.35 16.88; C 5.04 7.43 15.68; S 6.27 8.10 14.51", "C 8.31 11.58 21.57; C 8.41 10.70 20.32; C 9.25 11.31 19.21; C 9.35 10.43 17.97; C 10.23 11.02 16.88; C 10.38 10.10 15.68; S 11.61 10.77 14.51", "C 5.64 3.56 21.56; C 5.74 2.69 20.32; C 6.58 3.30 19.21; C 6.67 2.41 17.97; C 7.55 3.01 16.88; C 7.71 2.09 15.68; S 8.94 2.75 14.51", "C 6.97 7.57 21.56; C 7.07 6.70 20.32; C 7.91 7.30 19.21; C 8.01 6.42 17.97; C 8.89 7.02 16.88; C 9.05 6.10 15.68; S 10.27 6.76 14.51", "C -1.04 10.24 21.56; C -0.94 9.37 20.32; C -0.10 9.97 19.21; C -0.01 9.09 17.97; C 0.88 9.69 16.88; C 1.03 8.77 15.68; S 2.26 9.43 14.51", "C -3.71 15.59 21.57; C -3.61 14.71 20.32; C -2.78 15.32 19.21; C -2.68 14.43 17.97; C -1.80 15.03 16.88; C -1.64 14.11 15.68; S -0.41 14.78 14.51", "C -2.38 6.24 21.56; C -2.28 5.36 20.32; C -1.44 5.97 19.21; C -1.34 5.08 17.97; C -0.46 5.68 16.88; C -0.30 4.76 15.68; S 0.92 5.43 14.51", "C 0.30 14.25 21.57; C 0.39 13.37 20.32; C 1.23 13.98 19.21; C 1.33 13.10 17.97; C 2.21 13.69 16.88; C 2.37 12.78 15.68; S 3.60 13.44 14.51"], "atoms_of_the_face_that_they_are_bonded_to": "Ti -0.01 0.02 12.37; Ti 2.69 1.31 12.37; Ti 12.01 9.37 12.37; Ti 1.35 10.66 12.37; Ti 4.00 12.04 12.37; Ti 6.69 -0.02 12.37; Ti 9.34 1.36 12.37; Ti 0.01 6.66 12.37; Ti 2.66 8.04 12.37; Ti 5.36 9.33 12.37; Ti 8.01 10.71 12.37; Ti 10.70 12.00 12.37; Ti 12.04 2.65 12.37; Ti 1.33 4.03 12.37; Ti 4.02 5.32 12.37; Ti 6.67 6.70 12.37; Ti 9.36 7.99 12.37; Ti 5.33 2.69 12.37; Ti 8.03 3.98 12.37; Ti 10.68 5.37 12.37"}, "notes_on_the_results": {"doubts": ["The program warned of the cell with 11 molecules (density in vacuum)."]}, "run_times": ["search for a layer's packing with the learned potential PET-MAD and D3(BJ), 12 runs (180 to 400 atoms): 601 to 2,988 s each on 32 vCPUs (AMD EPYC, Intel Xeon).", "r²SCAN+rVV10 relaxation, with the learned potential PET-MAD choosing the steps, 2 runs (160 atoms): 246 to 551 s each on 16 vCPUs (AMD EPYC, Intel Xeon).", "r²SCAN+rVV10 single point, with a search for lower electronic states, 4 runs (160 to 200 atoms): 962 to 1,486 s each on 16 vCPUs (AMD EPYC, Intel Xeon).", "anneals by molecular dynamics, and relaxations with a learned potential, and not DFT, 11 runs (180 to 400 atoms): 80 to 280 s each on one shared H100.", "r²SCAN+rVV10 start of a relaxation, with the learned potential PET-MAD choosing the steps, 20 runs (180 to 240 atoms): 214 to 1,092 s each on 16 vCPUs (AMD EPYC, Intel Xeon).", "a run of the DFT code that needed more memory, 2 runs (220 to 240 atoms): 1,487 to 3,403 s each on 16 vCPUs (AMD EPYC).", "r²SCAN+rVV10 single point, with a search for lower electronic states, 12 runs (160 to 400 atoms): 642 to 2,299 s each on 32 vCPUs (AMD EPYC, Intel Xeon).", "r²SCAN+rVV10 start of a relaxation, with the learned potential PET-MAD choosing the steps, 35 runs (280 to 400 atoms): 132 to 1,350 s each on 32 vCPUs (AMD EPYC, Intel Xeon).", "r²SCAN+rVV10 relaxation of a molecule in the DFT code, with the learned potential PET-MAD choosing the steps, 2 runs (2 to 21 atoms): 13 to 70 s each on 8 vCPUs (AMD EPYC).", "r²SCAN+rVV10 single point of a molecule in the DFT code, with a search for lower electronic states, 2 runs (2 to 21 atoms): 14 to 70 s each on 8 vCPUs (AMD EPYC).", "search for a layer's weakest molecule with the learned potential PET-MAD and D3(BJ) (360 atoms): 224 s on 16 vCPUs (AMD EPYC).", "r²SCAN+rVV10 relaxation, with the learned potential PET-MAD choosing the steps (340 atoms): 913 s on 32 vCPUs (Intel Xeon).", "rev-vdW-DF2 single point, with a search for lower electronic states, 5 runs (160 to 240 atoms): 422 to 2,090 s each on 16 vCPUs (AMD EPYC, Intel Xeon).", "optB88-vdW single point, with a search for lower electronic states, 5 runs (160 to 240 atoms): 586 to 2,102 s each on 16 vCPUs (AMD EPYC, Intel Xeon).", "RPBE single point, with a search for lower electronic states, 5 runs (160 to 240 atoms): 543 to 1,882 s each on 16 vCPUs (AMD EPYC, Intel Xeon).", "rev-vdW-DF2 single point, with a search for lower electronic states, 6 runs (280 to 380 atoms): 252 to 741 s each on 32 vCPUs (AMD EPYC, Intel Xeon).", "optB88-vdW single point, with a search for lower electronic states, 6 runs (280 to 380 atoms): 292 to 1,405 s each on 32 vCPUs (AMD EPYC, Intel Xeon).", "RPBE single point, with a search for lower electronic states, 6 runs (280 to 380 atoms): 276 to 863 s each on 32 vCPUs (AMD EPYC, Intel Xeon).", "rev-vdW-DF2 single point of a molecule in the DFT code, with a search for lower electronic states, 2 runs (2 to 21 atoms): 14 to 48 s each on 8 vCPUs (AMD EPYC).", "optB88-vdW single point of a molecule in the DFT code, with a search for lower electronic states, 2 runs (2 to 21 atoms): 14 to 50 s each on 8 vCPUs (AMD EPYC).", "RPBE single point of a molecule in the DFT code, with a search for lower electronic states, 2 runs (2 to 21 atoms): 7 to 26 s each on 8 vCPUs (AMD EPYC).", "r²SCAN+rVV10 single point, with a search for lower electronic states (360 atoms): 1,332 s on 60 vCPUs (AMD EPYC)."]}